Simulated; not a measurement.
{"subject": "Diffusion of one Ag adatom on monolayer MoS₂ under 3% of biaxial tension", "series": ["Adatoms on monolayer MoS₂ under 3% of biaxial tension, in which the adatom changes", "Ag adatoms on monolayer MoS₂, under strain, in which the biaxial strain changes"], "substrate": "The cell has Mo₁₆S₃₂ and one adatom, in 13.07 × 13.07 Å at 60°, and is 18.6 Å high. The sheet is free-standing, with no atom held, and its unstrained r²SCAN+rVV10 lattice constant is 3.172 Å. The clean slab was relaxed in each semilocal method, also from one random shake, which found nothing lower by over 0.02 eV.", "method": {"r²SCAN+rVV10": "Plane-wave PAW in the DFT code, with a cutoff of 450 eV (the middle of a smooth one), 2 × 2 k-points centred on Γ, Gaussian smearing of 0.01 eV extrapolated to zero, and a dipole correction. Spin is collinear, with a free moment. Each site and saddle is converged to 0.03 eV/Å on DFT's own forces, and each saddle's DFT curvature along its path is negative or nearly zero, unless a doubt says otherwise. Forces had an SCF tolerance of 1e-6 eV an atom, which is looser than the default. Each energy had the default, and the program's search for lower electronic states.", "rev-vdW-DF2": "Converged in the same way at its own lattice constant (-0.1%), with a cutoff of 420 eV. r²SCAN+rVV10's points didn't give its barriers, so it had a search of its own, from those paths.", "PBEsol": "Converged in the same way at its own lattice constant (-1.0%), with a cutoff of 420 eV. r²SCAN+rVV10's points didn't give its barriers, so it had a search of its own, from those paths.", "HSE06+D3(BJ)": "Single points on r²SCAN+rVV10's structures, at 420 eV, with the search for lower electronic states. D3 has its published weights, under which its coefficients can jump along a path, so the barriers are HSE06's without it. Only each route's highest saddle was repeated.", "search": "The learned potential PET-MAD-S v1.6.0, corrected to this case's 19 r²SCAN+rVV10 points, proposed the structures. From 6 unlike places it found 2 sites and traced 1 path between sites. Exchange with the surface's atoms isn't covered. Every energy here is DFT's, but which sites a saddle joins, and the stability of each point in other directions, rest on that corrected potential.", "left_out": "The energies have no zero-point or thermal part, and no spin–orbit coupling. The cell is neutral, and the surface has no defects but those named."}, "known_errors": ["Against 87 measured barriers on flat faces, mostly of metals, r²SCAN+rVV10's median error is 26% (0.08 eV), more often too high than too low, which misses our mark of 20%. Between cases that share an adatom or a substrate and differ by over 0.1 eV, it has the right order in 169 of 186 pairs, with a mean error of 47% of the mean difference. The measurements have errors too, and those of different laboratories sometimes differ severalfold. Only 9 of them aren't on metals (Ge(001), Si(001), TiO2(110), graphene), and there the median error is 31% (0.09 eV), or 26% in PBEsol.", "Against 26 measured adsorption energies of metal atoms, nearly all on metals, r²SCAN+rVV10's median error is 26% (0.53 eV; always guessing the measured median gives 15%), and it binds too strongly in 21. That misses our mark of 10%.", "A harder search from other starts, begun on another potential, was made for 10 random cases of this sort. It changed 1 of 8 barriers by over 0.03 eV (+0.03 eV), and 1 more had a value in only one of the searches. Rearranged structures are only met by chance, and it met one over 0.1 eV below the usual search's lowest in none of those cases. In one its lowest site was 0.4 eV (15%) higher.", "In 5 random cases on sheets, a wider cell changed barriers by a mean of 0.01 eV (2% of their mean size) and at most 0.02 eV, and adsorption energies by a mean of 0.03 eV (1% of their mean size) and at most 0.08 eV. In 1 case the larger cell gave no barrier."], "meanings": "An adsorption energy is from the clean slab and the free atom, and is negative where the atom binds. A barrier for hopping is the highest saddle on the lowest route that was found from the adatom's lowest site to a copy of it, less that site's energy. A structure counts as rearranged, and not as a site, if an atom of the slab has left its place, or if the adatom lies over 2 Å below where it would touch the slab from above (by covalent radii).", "energies_eV": {"barrier for hopping, in the easiest direction": {"r²SCAN+rVV10": 0.069, "rev-vdW-DF2": 0.061, "PBEsol": 0.08, "HSE06": 0.088}, "adsorption energy": {"r²SCAN+rVV10": -0.931, "rev-vdW-DF2": -0.75, "PBEsol": -0.871, "HSE06+D3(BJ)": -1.038}}, "agreement_between_methods": ["The barrier for hopping spans 0.027 eV among these 4 methods, or 36% of their mean size.", "The adsorption energy spans 0.288 eV among these 4 methods, or 32% of their mean size.", "They agree on the sign of each energy that more than one of them gives."], "rates_per_second": {"about": "At 25, 100, 250 and 400 °C, for crossing one copy of that saddle from the site that its barrier counts from, by transition-state theory with no tunnelling or recrossing. Every method takes r²SCAN+rVV10's prefactors, which treat the adatom alone, on a held slab, as a quantum harmonic oscillator. The prefactors haven't been checked against measurements, and an error of 0.1 eV in a barrier changes a rate 49-fold at 25 °C and 5.6-fold at 400 °C.", "hopping, in the easiest direction": {"prefactor": "1.4e12, 1.4e12, 1.4e12, 1.4e12 (from vibrations of 1.5, 1.6 and 2.5 THz at the site, and 1.7 and 2.5 THz across the saddle)", "note": "The barrier is under 3 kT from 25 °C in r²SCAN+rVV10 and rev-vdW-DF2, and from 100 °C in PBEsol and HSE06. The motion is then no longer by separate hops, and the rate is only a scale.", "r²SCAN+rVV10": "9.6e10, 1.6e11, 3.0e11, 4.3e11", "rev-vdW-DF2": "1.3e11, 2.1e11, 3.6e11, 4.9e11", "PBEsol": "6.2e10, 1.2e11, 2.4e11, 3.5e11", "HSE06": "4.6e10, 9.1e10, 2.0e11, 3.1e11", "fastest_over_slowest": "2.9, 2.3, 1.8, 1.6"}}, "routes_in_r²SCAN+rVV10": {"barrier for hopping, in the easiest direction": "Routes of this height span the whole plane. On the corrected potential one of them has 2 moves, of 1.9 and 1.9 Å, and advances by (-1.6, 2.8) Å."}, "sites_and_saddles_in_r²SCAN+rVV10": {"lowest site": {"place": "the site above Mo", "nearest_neighbours_A": "1 S at 2.60, 2 S at 2.61, 1 Mo at 3.31", "height_over_the_clean_slab's_outermost_atom_A": 1.77, "most_displaced_atom_of_the_slab": "S, by 0.03 Å", "adatom's_Bader_charge_e": 0.44, "adatom's_Hirshfeld_moment_muB": 0.19, "cell's_moment_muB": 1.0, "highest_filled_and_lowest_empty_level_at_the_sampled_k_points_from_the_vacuum_eV": {"HSE06+D3(BJ)": [-4.2, -3.92]}, "atoms_around_the_adatom_A": "Ag 0.00 0.00 0.00; S 0.00 -1.91 -1.77; S -1.66 0.96 -1.77; S 1.66 0.96 -1.77; Mo 0.00 0.01 -3.31; S -3.28 -1.89 -1.77; S 3.28 -1.89 -1.77; S 0.00 3.80 -1.77"}, "saddle of the hop": {"energy_over_the_lowest_site_eV": 0.069, "place": "0.9 Å from the site above Mo", "nearest_neighbours_A": "2 S at 2.57, 1 S at 3.40, 1 S at 3.50, 1 Mo at 3.62", "height_over_the_clean_slab's_outermost_atom_A": 1.98, "most_displaced_atom_of_the_slab": "Mo, by 0.03 Å", "adatom's_Bader_charge_e": 0.35, "adatom's_Hirshfeld_moment_muB": 0.32, "cell's_moment_muB": 1.0, "highest_filled_and_lowest_empty_level_at_the_sampled_k_points_from_the_vacuum_eV": {"HSE06+D3(BJ)": [-4.23, -3.98]}, "adatom's_rough_share_of_the_motion_along_the_path": 0.97, "atoms_around_the_adatom_A": "Ag 0.00 0.00 0.00; S -1.64 0.06 -1.98; S 1.64 0.06 -1.98; S 0.00 -2.77 -1.97; S 0.00 2.89 -1.97; Mo 0.00 -0.89 -3.51"}, "other site 1": {"energy_over_the_lowest_site_eV": 0.006, "place": "a hexagon's centre", "nearest_neighbours_A": "1 S at 2.67, 1 S at 2.68, 1 S at 2.71", "height_over_the_clean_slab's_outermost_atom_A": 1.93, "most_displaced_atom_of_the_slab": "S, by 0.02 Å", "adatom's_Bader_charge_e": 0.33, "adatom's_Hirshfeld_moment_muB": 0.34, "cell's_moment_muB": 1.0, "atoms_around_the_adatom_A": "Ag 0.00 0.00 0.00; S 1.62 -0.90 -1.92; S -1.64 -0.90 -1.92; S -0.01 1.92 -1.92; Mo -0.01 -1.84 -3.46; Mo 1.62 0.99 -3.46; Mo -1.64 0.99 -3.45"}}, "in_the_other_searches": {"rev-vdW-DF2": {"lowest site": {"place": "a hexagon's centre", "nearest_neighbours_A": "1 S at 2.71, 1 S at 2.75, 1 S at 2.78", "size_of_the_adatom's_moment_muB": 0.4}, "saddle of the easiest hop": {"place": "0.7 Å from the site above Mo", "nearest_neighbours_A": "2 S at 2.65, 1 S at 3.29, 1 Mo at 3.69", "size_of_the_adatom's_moment_muB": 0.43}}, "PBEsol": {"lowest site": {"place": "a hexagon's centre", "nearest_neighbours_A": "1 S at 2.62, 1 S at 2.66, 1 S at 2.67", "size_of_the_adatom's_moment_muB": 0.36}, "saddle of the easiest hop": {"place": "0.8 Å from the site above Mo", "nearest_neighbours_A": "2 S at 2.55, 1 S at 3.29, 1 S at 3.54, 1 Mo at 3.60", "size_of_the_adatom's_moment_muB": 0.41}}}, "clean_surface": {"band_edges_on_a_Γ_centred_3x3_mesh_from_the_vacuum_eV": {"r²SCAN+rVV10": [-5.96, -4.88], "HSE06+D3(BJ)": [-6.21, -4.76]}, "the_same_at_the_k_points_of_the_adatom's_runs,_which_can_miss_the_edges": {"r²SCAN+rVV10": [-5.96, -4.68], "HSE06+D3(BJ)": [-6.21, -4.53]}}, "free_atom": {"moment_muB": {"r²SCAN+rVV10": 1.0, "rev-vdW-DF2": 1.0, "PBEsol": 1.0, "HSE06+D3(BJ)": 1.0}}, "run_times": ["r²SCAN+rVV10 scan of a sheet's lattice constant in the DFT code (3 atoms): 13 s on 8 vCPUs (AMD EPYC).", "r²SCAN+rVV10 relaxation of a clean slab (48 atoms): 144 s on 16 vCPUs (AMD EPYC).", "search for sites and paths on the learned potential PET-MAD-S v1.6.0 (49 atoms): 48 s on 8 vCPUs (Intel Xeon).", "r²SCAN+rVV10 single points that steer the search in the DFT code, 3 runs (49 atoms): 55 to 144 s each on 16 vCPUs (AMD EPYC, Intel Xeon).", "search for sites and paths on the learned potential PET-MAD-S v1.6.0, corrected to the DFT points so far, 6 runs (49 atoms): 72 to 162 s each on 8 vCPUs (AMD EPYC, Intel Xeon).", "r²SCAN+rVV10 points that settle a minimum, and its search for lower states, in the DFT code, 2 runs (49 atoms): 203 to 904 s each on 16 vCPUs (AMD EPYC, Intel Xeon).", "r²SCAN+rVV10 points that settle a saddle, and its search for lower states, in the DFT code (49 atoms): 1,259 s on 16 vCPUs (Intel Xeon).", "r²SCAN+rVV10 single point of a clean slab, with the search for lower states, in the DFT code (48 atoms): 347 s on 16 vCPUs (Intel Xeon).", "r²SCAN+rVV10 states of a free atom in the DFT code (1 atoms): 28 s on 8 vCPUs (AMD EPYC).", "r²SCAN+rVV10 single point of a clean slab, for its band edges, in the DFT code (48 atoms): 10 s on 32 vCPUs (AMD EPYC).", "r²SCAN+rVV10 single points for the adatom's vibrations in the DFT code, 2 runs (49 atoms): 239 to 261 s each on 16 vCPUs (AMD EPYC 9755).", "rev-vdW-DF2 scan of a sheet's lattice constant in the DFT code (3 atoms): 16 s on 8 vCPUs (AMD EPYC).", "rev-vdW-DF2 relaxation of a clean slab, 2 runs (48 atoms): 19 to 127 s each on 16 vCPUs (AMD EPYC 9755, Intel Xeon 6975P-C).", "rev-vdW-DF2 single point of a clean slab, with the search for lower states, in the DFT code (48 atoms): 40 s on 16 vCPUs (AMD EPYC).", "rev-vdW-DF2 states of a free atom in the DFT code (1 atoms): 23 s on 8 vCPUs (AMD EPYC).", "rev-vdW-DF2 points that settle a saddle, and its search for lower states, in the DFT code (49 atoms): 273 s on 16 vCPUs (Intel Xeon).", "rev-vdW-DF2 points that settle a minimum, and its search for lower states, in the DFT code, 2 runs (49 atoms): 136 to 227 s each on 16 vCPUs (AMD EPYC, Intel Xeon).", "rev-vdW-DF2 single points that steer the search in the DFT code (49 atoms): 38 s on 16 vCPUs (AMD EPYC).", "PBEsol scan of a sheet's lattice constant in the DFT code (3 atoms): 12 s on 8 vCPUs (AMD EPYC).", "PBEsol relaxation of a clean slab, 2 runs (48 atoms): 16 to 60 s each on 16 vCPUs (AMD EPYC 9755, Intel Xeon).", "PBEsol single point of a clean slab, with the search for lower states, in the DFT code (48 atoms): 49 s on 16 vCPUs (AMD EPYC 9755).", "PBEsol states of a free atom in the DFT code (1 atoms): 9 s on 8 vCPUs (AMD EPYC).", "PBEsol points that settle a saddle, and its search for lower states, in the DFT code (49 atoms): 100 s on 16 vCPUs (AMD EPYC).", "PBEsol points that settle a minimum, and its search for lower states, in the DFT code, 2 runs (49 atoms): 110 to 113 s each on 16 vCPUs (AMD EPYC, Intel Xeon).", "PBEsol single points that steer the search in the DFT code, 2 runs (49 atoms): 24 to 46 s each on 16 vCPUs (AMD EPYC 9755).", "HSE06+D3(BJ) single point of a clean slab, with the search for lower states, in the DFT code (48 atoms): 27 s on one H100.", "HSE06+D3(BJ) states of a free atom in the DFT code (1 atoms): 20 s on 8 vCPUs (AMD EPYC).", "HSE06+D3(BJ) single point of a clean slab, for its band edges, in the DFT code (48 atoms): 8 s on one H100.", "HSE06+D3(BJ) single points, with the search for lower states, in the DFT code (49 atoms): 62 s on one H100."]}